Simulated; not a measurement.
{"formula": "Ba2Ge5N8", "space_group": "Pmn2_1", "property": "Seebeck coefficient against doping and temperature", "of": {"carriers": "holes"}, "method": {"name": "Boltzmann equation at a constant relaxation time, on HSE06's bands with spin–orbit coupling, as our own script fitted them to its levels and r²SCAN's", "program": "The DFT code and BoltzTraP2 26.3.1", "known_error": "In our only tests with gaps over 1 eV in r²SCAN, on three oxides and TiCoSb, whose gaps reach 2.2 eV, it fell short of all 14 measured coefficients, typically by a third. Our checks add no k-points between the lines that a note describes, so a value can occasionally be off by several times what they show, above all where many bands cross near an edge, as in a supercell."}, "notes": ["Each mass is that of one parabolic band with as many holes and the same conductivity or Seebeck coefficient.", "While one sign of carrier conducts, the coefficient depends on how the relaxation time changes with energy, and not on its length. The second set of values has scattering in proportion to the density of states, which in doped crystals missed measurements by more, nearly always falling short, and sometimes had the wrong sign.", "The highest power factor is sought among the dopings of 10¹⁷ to 10²¹ per cm³ that give the coefficient the carriers' own sign, and leave the Fermi level within 0.5 eV of the gap.", "Doping only moves the Fermi level in the static crystal's bands, which is crude at 10²¹ per cm³. Phonon drag and polarons are left out, and whether the crystal can be so doped or so heated isn't calculated.", "The remaining notes are on the crystal's structure and ground state.", "The gap in r²SCAN is typically 20 to 30% too narrow, by our tests."], "caution": "Some of these results are doubtful; see the notes after them.", "structure": {"cell": {"a": 6.069, "b": 7.225, "c": 9.898}, "sites": [["Ba", "2a", 0, 0.1204, 0], ["Ba", "2a", 0, 0.1376, 0.3655], ["Ge", "2a", 0, 0.5821, 0.907], ["Ge", "2a", 0, 0.6001, 0.4687], ["Ge", "2a", 0, 0.9463, 0.6901], ["Ge", "4b", 0.2472, 0.6671, 0.1862], ["N", "2a", 0, 0.4135, 0.5964], ["N", "2a", 0, 0.5679, 0.0975], ["N", "2a", 0, 0.8162, 0.8509], ["N", "2a", 0, 0.8343, 0.5243], ["N", "4b", 0.2464, 0.9156, 0.1975], ["N", "4b", 0.2479, 0.5538, 0.358]], "relaxed_in": "r²SCAN", "starting_structure": "a guess, made by putting other elements into another crystal's structure, and relaxing or resizing it with learned potentials"}, "values": {"net_doping_per_cm3": [1e+18, 1e+19, 1e+20, 1e+21], "seebeck_coefficient_microvolt_per_K": {"300 K": [690, 492, 294, 94], "600 K": [736, 537, 338, 136], "900 K": [762, 564, 365, 164]}, "seebeck_coefficient_with_scattering_by_density_of_states_microvolt_per_K": {"300 K": [693, 495, 298, 109], "600 K": [734, 536, 337, 128], "900 K": [750, 552, 353, 146]}, "seebeck_coefficient_by_axis_microvolt_per_K": {"a": {"300 K": [691, 493, 294, 94], "600 K": [733, 534, 335, 131], "900 K": [757, 558, 359, 157]}, "b": {"300 K": [678, 480, 282, null], "600 K": [789, 591, 394, 218], "900 K": [844, 645, 447, 253]}, "c": {"300 K": [null, null, null, null], "600 K": [null, null, null, null], "900 K": [870, 672, 474, 274]}}, "conductivity_over_relaxation_time_1e18_per_ohm_m_s": {"300 K": [0.019, 0.19, 1.9, 18], "600 K": [0.017, 0.17, 1.6, 15], "900 K": [0.014, 0.14, 1.4, 12]}, "conductivity_over_relaxation_time_by_axis_1e18_per_ohm_m_s": {"a": {"300 K": [0.056, 0.56, 5.5, 51], "600 K": [0.048, 0.48, 4.8, 43], "900 K": [0.039, 0.39, 3.9, 35]}, "b": {"300 K": [0.0012, 0.012, 0.12, null], "600 K": [0.0012, 0.012, 0.12, 1.2], "900 K": [0.0014, 0.014, 0.14, 1.5]}, "c": {"300 K": [null, null, null, null], "600 K": [null, null, null, null], "900 K": [0.00098, 0.0098, 0.099, 1.1]}}, "fermi_level_below_the_valence_band_top_eV": {"300 K": [-0.15, -0.09, -0.03, 0.06], "600 K": [-0.35, -0.23, -0.11, 0.04], "900 K": [-0.56, -0.38, -0.2, 0.0]}, "conductivity_mass_in_electron_masses": {"300 K": [1.5, 1.5, 1.5, 1.6], "600 K": [1.7, 1.7, 1.7, 1.9], "900 K": [2.0, 2.0, 2.0, 2.3]}, "seebeck_mass_in_electron_masses": {"300 K": [4.6, 4.6, 4.5, 3.4], "600 K": [3.3, 3.3, 3.2, 2.7], "900 K": [2.7, 2.7, 2.6, 2.3]}, "highest_power_factor_over_relaxation_time_1e10_W_per_m_K2_s": {"300 K": 23, "600 K": 31, "900 K": 35}, "doping_at_that_power_factor_per_cm3": {"300 K": 4e+20, "600 K": 6e+20, "900 K": 7e+20}, "seebeck_coefficient_at_that_power_factor_microvolt_per_K": {"300 K": 178, "600 K": 187, "900 K": 191}, "gap_of_these_bands_eV": 3.39}, "ground_state": {"method": "r²SCAN", "program": "dft", "energy_above_hull_meV_per_atom": 0, "magnetic_order": "none"}, "notes_on_the_results": {"notes": ["The bands are r²SCAN's, corrected by a fit to HSE06's own levels at 36 k-points. Near the edges the fit misses a point that is left out of it by about 2 meV, on average.", "The bands have a gap of 3.39 eV, against a gap of 2.55 eV in r²SCAN with spin–orbit coupling.", "Within 0.3 eV of their top, the valence bands have maxima at Γ (one valley), at the zone-boundary point k = (0, 0, 0.5) (one valley, 0.01 eV lower), at a point near k = (0, 0.28, 0) (2 valleys, 0.15 eV lower) and at the zone-boundary point k = (0.5, 0, 0) (one valley, 0.27 eV lower). Here k is in the reciprocal axes of the conventional cell. Valleys with a barrier of under 15 meV between them count as one. Where two bands cross, the interpolation can make the crossing look like a valley.", "The sums count the calculated bands' states within 1.2 eV of the band edges, with BoltzTraP2's limit on the Fermi function's argument (fd._FD_XMAX) set to 60. For the second set, our script finds the mean squared velocity at each energy in bins of 0.005 meV, on up to eight randomly shifted k-meshes.", "BoltzTraP2 interpolated the bands from 337 k-points that symmetry leaves distinct, and misses further points near the edges by about 1 meV. The crystal's lattice planes lie up to 9.9 Å apart, so each k-point near a band edge was put on a line of 12 across the zone, at right angles to those planes. As a check, the sums were repeated with lines of half as many, and with a Fourier series that is smoother from one line to the next, each time with other random shifts. That changes the given tables of Seebeck coefficients and conductivities by 3% or less, with a coefficient's size taken as at least 86 μV/K and at most 500. The values along an axis are null wherever it conducts under 2% as well as the best, since the fit's errors of a few meV can exceed the bands' own dispersion along it.", "The values without an axis are for grains of all orientations side by side. It can conduct under 5% as well along b and along c as it does at best, so the coefficient there is of little use."]}, "run_times": {"this_property": ["r²SCAN+SOC single point with band energies, 7 runs (30 atoms, 24 k-points): from 41 s (bands at 6 k-points) to 2.8 min (bands at 53 k-points) on 16 vCPUs, summing to 10 min.", "Gaussian-process model of a hybrid's correction to the bands, 3 runs: 2 to 3 s each on 4 vCPUs (Intel Xeon), summing to 7 s.", "HSE06+SOC single point with band energies, 5 runs (30 atoms, 12 k-points, bands at 6 k-points, light settings): 2.9 to 5.5 min each on 32 vCPUs, summing to 22 min.", "r²SCAN+SOC single point with band energies, 2 runs (30 atoms, 24 k-points): 4.2 min (bands at 55 k-points) and 6.4 min (bands at 56 k-points) on 16 vCPUs (Intel Xeon).", "BoltzTraP2, band interpolation and Boltzmann transport, 3 runs (30 atoms, 32 bands): from 40 s to 46 s (both of those: 337 irreducible k-points) on 4 vCPUs (Intel Xeon), summing to 2.2 min.", "BoltzTraP2, band interpolation and search for valleys (30 atoms, 32 bands, 232 irreducible k-points): 4 s on 4 vCPUs (Intel Xeon).", "Together these used 17 vCPU-hours."]}}